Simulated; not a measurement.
{"formula": "Rh3GeB", "space_group": "P4/mbm", "property": "relaxed structure and formation energy", "method": {"name": "r²SCAN", "program": "dft", "known_error": "On alloys and other crystals with few anions or none in our tests, it missed measured formation enthalpies by 0.05 eV per atom and volumes by 1.5% on average. Its competing phases and elements may have used any of our builds. Put on one zero, their energies agreed within 0.13 meV per atom in nine of ten, but about one magnetic run in fifty ended in another state."}, "notes": ["A learned potential took the relaxation's first steps, and DFT finished it. No distortion of lower symmetry was looked for, except any that an order of spins or orbitals brings, so the crystal may be unstable against one.", "The hull is built from a list of measured and predicted phases of these elements, in the same method. Most of those were relaxed by a learned potential and then loosely by DFT, which in a few left the potential's cell as it was.", "In our tests the cohesive energies of 22 transition metals missed by 0.4 eV per atom on average, and a compound carries its elements' errors in proportion.", "The states at the Fermi level are averaged over about 0.1 eV.", "A label such as Rh1 counts that element's sites, in the structure's order.", "Our list of phases has no other structure of this formula, so none was compared."], "values": {"formation_energy_eV_per_atom": -0.4, "energy_above_hull_meV_per_atom": 55, "cohesive_energy_eV_per_atom": 5.68, "band_gap_eV": 0.0, "states_at_fermi_level_per_eV_per_atom": 0.18, "unenhanced_sommerfeld_coefficient_mJ_per_K2_per_mol_of_atoms": 0.43, "density_g_per_cm3": 9.99, "volume_Å3_per_atom": 13.04, "magnetic_order": "none", "dimensions_of_bonding": 3, "is_polar": false, "nearest_neighbours_Å": {"Rh–B": 2.07, "Rh–Ge": 2.49}, "neighbours": {"Rh1": "2 B at 2.07 Å (180° apart), 4 Ge at 2.81 Å and 8 Rh at 2.93 Å", "Rh2": "2 B at 2.08 Å (146° apart), 2 Ge at 2.49 Å and 9 Rh (1 at 2.76 and 8 at 2.93 Å)", "Ge": "8 Rh (4 at 2.49 and 4 at 2.81 Å) [distorted cube]", "B": "6 Rh (2 at 2.07 and 4 at 2.08 Å) [BRh₆ octahedron]"}, "shortest_distances_of_other_pairs_Å": {"Ge–Ge": 3.97}, "lowest_mixture_of_other_formulas": [{"formula": "Rh5B4", "space_group": "P6_3/mmc", "share_of_atoms": 0.45, "formation_energy_eV_per_atom": -0.413, "structure_is_from": "the Materials Project"}, {"formula": "Rh2Ge", "space_group": "Pnma", "share_of_atoms": 0.3, "formation_energy_eV_per_atom": -0.468, "structure_is_from": "the Materials Project"}, {"formula": "Rh3Ge2", "space_group": "P-3m1", "share_of_atoms": 0.25, "formation_energy_eV_per_atom": -0.516, "structure_is_by_analogy": true}], "energy_above_that_mixture_meV_per_atom": 55}, "structure": {"cell": {"a": 5.616, "c": 4.133}, "sites": [["Rh", "2a", 0, 0, 0], ["Rh", "4h", 0.174, 0.674, 0.5], ["Ge", "2d", 0, 0.5, 0], ["B", "2b", 0, 0, 0.5]], "relaxed_in": "r²SCAN", "before_relaxation": {"source": "a calculated one from the Open Quantum Materials Database", "space_group": "P4/mbm", "cell": {"a": 5.663, "c": 4.171}, "sites": [["Rh", "2a", 0, 0, 0], ["Rh", "4h", 0.1749, 0.6749, 0.5], ["Ge", "2d", 0, 0.5, 0], ["B", "2b", 0, 0, 0.5]]}}, "notes_on_the_results": {"notes": ["The formation energy is relative to fcc Rh, diamond Ge and α-rhombohedral B.", "No lower state came from starting with parallel spins.", "It has no gap, as the valence and conduction bands overlap, by at least 0.42 eV."]}, "run_times": {"relaxation_and_ground_state": ["The learned potential PET-MAD, first guess at the structure, which DFT may not use (10 atoms): 9 s on 4 vCPUs (AMD EPYC).", "r²SCAN single point, 5 runs (10 atoms): from 8 s (250 k-points, light settings) to 15 s (686 k-points) on 4 vCPUs (AMD EPYC), summing to 57 s.", "r²SCAN relaxation (10 atoms, 300 k-points, 4 steps): 17 s on 4 vCPUs (AMD EPYC).", "r²SCAN single point with band energies, 2 runs (10 atoms, 350 k-points): 8 s (bands at 176 k-points) and 13 s (bands at 509 k-points) on 16 vCPUs (AMD EPYC).", "r²SCAN single point with band energies (10 atoms, 350 k-points, bands at 17 k-points): 12 s on 4 vCPUs (AMD EPYC).", "Together these used 12 vCPU-minutes."]}}